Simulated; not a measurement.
{"material": "amorphous Ta₀.₈Hf₀.₂O₂.₄ on Si", "family": "amorphous insulators on silicon, germanium and other cubic channels", "design": {"channel": "Si", "host": "Ta", "guest": "Hf", "share": 0.2, "nitrogen": 0}, "what": "one periodic stack of amorphous Ta₀.₈Hf₀.₂O₂.₄ and Si(001), with two interfaces", "formula": "Hf6Ta24O88Si88", "method": "A stack is periodic, with two abrupt interfaces on Si(001), and has no native oxide, interlayer, hydrogen or fixed charge. The insulator has just enough extra anions to take the electrons of the faces' cut bonds. The insulator was melted and quenched between the faces by the learned potential PET-MAD, with every mass set to 25 u, under restraints that keep the channel whole, its back bonds free of anions, the anions apart and the film unpolarised. Then r²SCAN relaxed it for up to about eight steps at one k-point, with the channel's inner planes held, and lined up the two sides by the potentials at their atoms. The insulator's edges are medians over 6 cells of the glass alone, which PET-MAD quenched and r²SCAN relaxed. They are from PBE0 with 1/ε∞ of exact exchange, in one snapshot of PET-MAD's zero-point and 300 K vibrations. The channel's edges are HSE06's at r²SCAN's lattice, with the valence edge raised as spin–orbit coupling raises r²SCAN's. The code is our DFT code, but for the channel's lattice and spin–orbit shift and the glass's ε∞, which are VASP's.", "check_against_measurements": {"summary": "This method failed its check, against internal photoemission from one group on 12 channels and photoemission from seven groups on silicon. Between channels, a change in the insulator's conduction edge over the channel's valence edge was 0.68 eV off (root mean square), where 0.5 was allowed and predicting no change gives 0.70. A change of insulator was 0.69 eV off for electrons, against 0.64, and 0.87 for holes, against 0.92. Without silica, both were about twice as far off as predicting no change. Against internal photoemission, the conduction edges of insulators other than silica lay 0.5 eV too low on silicon, on average, and 0.5 eV too high on germanium. Barriers for holes were 0.7 eV too high on average, and Al₂O₃'s and HfO₂'s on silicon 0.9 to 2.3 eV too high. Nine of the alloy channels weren't compared, SiGe among them. The channel's gap, which the barrier for electrons subtracts, is unchecked, as are the density, the permittivity and the bonds.", "properties": {}}, "caveats": ["The potential feels no long-range field, and it sets where the ions near the interface end up, and so the interface's dipole. Melting eight pairs again in r²SCAN moved their mean barriers by up to 0.7 eV, and the standard errors leave that out.", "A stack has a gap if r²SCAN gives it over 0.3 eV at its one k-point. The others are averaged in, and the mean is unsound if they are the majority.", "By our own rule, a cell is partly crystallised if its cations' strongest Bragg peak is over half a perfect crystal's. Glassy ones have 0.15 to 0.4 of it, and some lie between.", "The hybrid's gaps of these glasses can miss those of real films by about 2 eV either way. Silica's is 9.9 eV against a measured 8.9 (Afanas'ev and Stesmans, 2000)."], "against_photoemission": "This very pair wasn't compared. In the check's Ta₂O₅ on Si, the barrier for holes is 0.53 eV above one group's measured value. This design may miss by another amount.", "this_stack": {"electron_barrier_ev": 0.418, "hole_barrier_ev": 4.223, "r2scan_gap_at_one_k_point_ev": 0.747}, "mean_of_all_stacks": {"electron_barrier_ev": 0.669, "hole_barrier_ev": 3.971, "percent_with_a_gap": 100.0}, "partly_crystallised": false, "strongest_bragg_peak_of_the_cations": 0.291, "mean_atom_of_the_channel_faces": {"bonds_to_insulator_anions": 2.0, "bonds_to_insulator_cations": 0.0, "bonds_along_the_face": 0.0, "share_with_under_four_bonds": 0.0}, "largest_force_left_ev_angstrom": 0.059, "quench_ps": 13.8, "structure_from_learned_potential": {"lattice_angstrom": [[10.88, 0.0, 0.0], [0.0, 10.88, 0.0], [0.0, 0.0, 30.427]], "sites_fractional": [["Si", 0.9757, 0.9689, 0.4491], ["Si", 0.2551, 0.2558, 0.4539], ["Si", 0.0148, 0.5303, 0.4433], ["Si", 0.2296, 0.7223, 0.4399], ["Si", 0.5158, 0.0235, 0.4531], ["Si", 0.7292, 0.2308, 0.4486], ["Si", 0.4516, 0.476, 0.4503], ["Si", 0.7717, 0.7635, 0.44], ["Si", 0.1184, 0.3679, 0.4064], ["Si", 0.3699, 0.1233, 0.4062], ["Si", 0.1222, 0.8756, 0.4021], ["Si", 0.3671, 0.6121, 0.3976], ["Si", 0.6186, 0.3799, 0.408], ["Si", 0.8742, 0.1215, 0.4054], ["Si", 0.6144, 0.8742, 0.4057], ["Si", 0.8794, 0.6287, 0.395], ["Si", 0.9966, 0.2465, 0.3595], ["Si", 0.2506, 0.0007, 0.3589], ["Si", 0.0045, 0.7547, 0.3544], ["Si", 0.24, 0.4881, 0.3565], ["Si", 0.4977, 0.2505, 0.3603], ["Si", 0.7457, 0.9977, 0.3595], ["Si", 0.4975, 0.7469, 0.3586], ["Si", 0.7446, 0.4968, 0.3586], ["Si", 0.125, 0.125, 0.3129], ["Si", 0.375, 0.375, 0.3129], ["Si", 0.125, 0.625, 0.3129], ["Si", 0.375, 0.875, 0.3129], ["Si", 0.625, 0.125, 0.3129], ["Si", 0.875, 0.375, 0.3129], ["Si", 0.625, 0.625, 0.3129], ["Si", 0.875, 0.875, 0.3129], ["Si", 0.0, 0.0, 0.2682], ["Si", 0.25, 0.25, 0.2682], ["Si", 0.0, 0.5, 0.2682], ["Si", 0.25, 0.75, 0.2682], ["Si", 0.5, 0.0, 0.2682], ["Si", 0.75, 0.25, 0.2682], ["Si", 0.5, 0.5, 0.2682], ["Si", 0.75, 0.75, 0.2682], ["Si", 0.125, 0.375, 0.2235], ["Si", 0.375, 0.125, 0.2235], ["Si", 0.125, 0.875, 0.2235], ["Si", 0.375, 0.625, 0.2235], ["Si", 0.625, 0.375, 0.2235], ["Si", 0.875, 0.125, 0.2235], ["Si", 0.625, 0.875, 0.2235], ["Si", 0.875, 0.625, 0.2235], ["Si", 0.0, 0.25, 0.1788], ["Si", 0.25, 0.0, 0.1788], ["Si", 0.0, 0.75, 0.1788], ["Si", 0.25, 0.5, 0.1788], ["Si", 0.5, 0.25, 0.1788], ["Si", 0.75, 0.0, 0.1788], ["Si", 0.5, 0.75, 0.1788], ["Si", 0.75, 0.5, 0.1788], ["Si", 0.125, 0.125, 0.1341], ["Si", 0.375, 0.375, 0.1341], ["Si", 0.125, 0.625, 0.1341], ["Si", 0.375, 0.875, 0.1341], ["Si", 0.625, 0.125, 0.1341], ["Si", 0.875, 0.375, 0.1341], ["Si", 0.625, 0.625, 0.1341], ["Si", 0.875, 0.875, 0.1341], ["Si", 0.9993, 0.9989, 0.0903], ["Si", 0.2536, 0.2472, 0.0874], ["Si", 0.0049, 0.4968, 0.0902], ["Si", 0.247, 0.7537, 0.0937], ["Si", 0.4988, 0.0011, 0.0867], ["Si", 0.7395, 0.2602, 0.0897], ["Si", 0.5018, 0.4993, 0.0872], ["Si", 0.7495, 0.7507, 0.0878], ["Si", 0.1265, 0.3701, 0.0437], ["Si", 0.3694, 0.1219, 0.0384], ["Si", 0.1303, 0.8743, 0.0479], ["Si", 0.3672, 0.6319, 0.0501], ["Si", 0.6251, 0.3825, 0.0365], ["Si", 0.8644, 0.1257, 0.0521], ["Si", 0.628, 0.8768, 0.0412], ["Si", 0.8868, 0.6287, 0.0466], ["Si", 0.9792, 0.2482, 0.0061], ["Si", 0.2575, 0.9682, 0.9949], ["Si", 0.0288, 0.7374, 0.0013], ["Si", 0.2278, 0.528, 0.0043], ["Si", 0.5176, 0.2258, 0.9933], ["Si", 0.7364, 0.0302, 0.9999], ["Si", 0.4697, 0.7709, 0.0041], ["Si", 0.8032, 0.4802, 0.9999], ["O", 0.32, 0.4878, 0.9632], ["Ta", 0.8947, 0.0322, 0.8335], ["O", 0.9536, 0.5657, 0.7132], ["O", 0.0387, 0.1653, 0.5921], ["O", 0.3603, 0.3619, 0.4629], ["O", 0.1761, 0.6797, 0.7386], ["O", 0.0624, 0.916, 0.5819], ["O", 0.8187, 0.0028, 0.9579], ["O", 0.3006, 0.2935, 0.789], ["O", 0.5805, 0.1539, 0.7626], ["O", 0.4768, 0.0038, 0.5036], ["O", 0.1783, 0.9864, 0.9511], ["Ta", 0.6346, 0.1644, 0.8178], ["Ta", 0.6368, 0.6798, 0.786], ["O", 0.2645, 0.2311, 0.8785], ["O", 0.984, 0.6483, 0.7953], ["O", 0.4914, 0.1282, 0.8536], ["O", 0.8349, 0.5488, 0.9526], ["Hf", 0.9928, 0.9978, 0.9352], ["Ta", 0.2201, 0.1581, 0.7592], ["O", 0.7086, 0.7998, 0.654], ["Ta", 0.9645, 0.9534, 0.7255], ["O", 0.7634, 0.2745, 0.4985], ["O", 0.4979, 0.7691, 0.5526], ["O", 0.2912, 0.0044, 0.7674], ["O", 0.3725, 0.4416, 0.8708], ["Ta", 0.9152, 0.7505, 0.8387], ["Ta", 0.6936, 0.2963, 0.5569], ["Hf", 0.1332, 0.0748, 0.5447], ["O", 0.4993, 0.7314, 0.637], ["O", 0.9249, 0.0267, 0.6701], ["O", 0.4555, 0.5513, 0.4975], ["Ta", 0.674, 0.4835, 0.8553], ["O", 0.068, 0.1746, 0.7265], ["O", 0.5436, 0.6263, 0.8387], ["O", 0.7566, 0.7812, 0.8072], ["O", 0.653, 0.3476, 0.616], ["O", 0.8828, 0.3557, 0.9904], ["O", 0.3765, 0.5058, 0.6795], ["Ta", 0.5247, 0.148, 0.6888], ["O", 0.8184, 0.22, 0.8147], ["O", 0.4245, 0.5095, 0.7715], ["O", 0.3628, 0.775, 0.6972], ["O", 0.8701, 0.8644, 0.4598], ["Hf", 0.4682, 0.0743, 0.5651], ["O", 0.198, 0.4302, 0.7278], ["O", 0.5469, 0.3426, 0.7027], ["O", 0.2943, 0.0387, 0.5687], ["O", 0.0975, 0.1811, 0.8072], ["O", 0.6081, 0.9658, 0.5879], ["Ta", 0.2715, 0.827, 0.7485], ["Ta", 0.3729, 0.6742, 0.532], ["O", 0.7019, 0.5148, 0.7937], ["Ta", 0.8412, 0.6686, 0.6817], ["O", 0.9796, 0.898, 0.8006], ["O", 0.818, 0.3257, 0.7288], ["Ta", 0.3677, 0.3967, 0.7311], ["Ta", 0.4289, 0.567, 0.924], ["O", 0.1916, 0.5153, 0.8133], ["O", 0.1218, 0.6229, 0.9853], ["O", 0.2891, 0.7664, 0.8049], ["O", 0.9427, 0.7135, 0.6359], ["Ta", 0.9254, 0.5228, 0.9003], ["O", 0.7987, 0.6231, 0.866], ["Ta", 0.7103, 0.3574, 0.6744], ["Ta", 0.0791, 0.5476, 0.7568], ["O", 0.02, 0.1593, 0.9675], ["Ta", 0.9287, 0.2518, 0.7647], ["Hf", 0.5541, 0.8023, 0.6992], ["O", 0.9769, 0.1067, 0.8788], ["Ta", 0.3444, 0.6389, 0.6442], ["O", 0.9768, 0.6605, 0.5508], ["O", 0.5824, 0.491, 0.9103], ["O", 0.7442, 0.4694, 0.5509], ["O", 0.5055, 0.7825, 0.7644], ["O", 0.8133, 0.4001, 0.8769], ["O", 0.9863, 0.8213, 0.9614], ["O", 0.3693, 0.5753, 0.5883], ["O", 0.3735, 0.8739, 0.9854], ["O", 0.7521, 0.7281, 0.5656], ["O", 0.5391, 0.2376, 0.5452], ["Ta", 0.6291, 0.8015, 0.5967], ["O", 0.927, 0.5055, 0.4862], ["O", 0.5846, 0.3291, 0.8428], ["O", 0.469, 0.2598, 0.9424], ["O", 0.0355, 0.0069, 0.4952], ["O", 0.467, 0.138, 0.6328], ["O", 0.6248, 0.124, 0.9854], ["O", 0.0132, 0.6656, 0.8826], ["O", 0.5364, 0.9792, 0.7008], ["O", 0.7834, 0.1601, 0.5808], ["O", 0.2153, 0.7249, 0.5547], ["Ta", 0.4265, 0.2709, 0.8826], ["O", 0.8848, 0.3067, 0.649], ["O", 0.8779, 0.812, 0.7202], ["O", 0.203, 0.1985, 0.4994], ["O", 0.3205, 0.762, 0.4804], ["O", 0.35, 0.2118, 0.7144], ["O", 0.0105, 0.391, 0.7887], ["O", 0.7189, 0.0208, 0.8375], ["O", 0.9029, 0.8935, 0.877], ["O", 0.6933, 0.1715, 0.674], ["O", 0.7336, 0.6738, 0.4816], ["Hf", 0.3501, 0.6038, 0.8267], ["O", 0.1254, 0.6252, 0.4593], ["O", 0.7494, 0.5264, 0.6644], ["Ta", 0.0744, 0.7517, 0.5908], ["Ta", 0.8284, 0.5999, 0.5265], ["O", 0.1822, 0.689, 0.6389], ["O", 0.3401, 0.6714, 0.8894], ["O", 0.5045, 0.6809, 0.9624], ["O", 0.0571, 0.4142, 0.8897], ["Hf", 0.1558, 0.3433, 0.8398], ["O", 0.1284, 0.9076, 0.7213], ["Ta", 0.9009, 0.1542, 0.6267], ["O", 0.6282, 0.1222, 0.4546], ["O", 0.8823, 0.069, 0.7636], ["O", 0.6797, 0.6761, 0.724]]}, "structure_after_r2scan": {"lattice_angstrom": [[10.88, 0.0, 0.0], [0.0, 10.88, 0.0], [0.0, 0.0, 30.427]], "sites_fractional": [["Si", 0.9791, 0.9699, 0.4479], ["Si", 0.261, 0.2582, 0.4519], ["Si", 0.0201, 0.5318, 0.4414], ["Si", 0.2331, 0.7227, 0.4381], ["Si", 0.5194, 0.0256, 0.4509], ["Si", 0.7336, 0.2299, 0.4469], ["Si", 0.4558, 0.4768, 0.4484], ["Si", 0.7772, 0.7655, 0.4387], ["Si", 0.1205, 0.3677, 0.4062], ["Si", 0.373, 0.1243, 0.4053], ["Si", 0.1252, 0.8768, 0.4019], ["Si", 0.3704, 0.6123, 0.3965], ["Si", 0.6228, 0.3814, 0.408], ["Si", 0.877, 0.121, 0.4045], ["Si", 0.6169, 0.8736, 0.4058], ["Si", 0.8828, 0.6298, 0.3943], ["Si", 0.9982, 0.2472, 0.3588], ["Si", 0.2519, 0.0019, 0.3583], ["Si", 0.007, 0.7566, 0.3539], ["Si", 0.2407, 0.4887, 0.3561], ["Si", 0.4999, 0.2523, 0.3599], ["Si", 0.7468, 0.9977, 0.359], ["Si", 0.4994, 0.748, 0.3579], ["Si", 0.7467, 0.4983, 0.358], ["Si", 0.125, 0.125, 0.3129], ["Si", 0.375, 0.375, 0.3129], ["Si", 0.125, 0.625, 0.3129], ["Si", 0.375, 0.875, 0.3129], ["Si", 0.625, 0.125, 0.3129], ["Si", 0.875, 0.375, 0.3129], ["Si", 0.625, 0.625, 0.3129], ["Si", 0.875, 0.875, 0.3129], ["Si", 0.0, 0.0, 0.2682], ["Si", 0.25, 0.25, 0.2682], ["Si", 0.0, 0.5, 0.2682], ["Si", 0.25, 0.75, 0.2682], ["Si", 0.5, 0.0, 0.2682], ["Si", 0.75, 0.25, 0.2682], ["Si", 0.5, 0.5, 0.2682], ["Si", 0.75, 0.75, 0.2682], ["Si", 0.125, 0.375, 0.2235], ["Si", 0.375, 0.125, 0.2235], ["Si", 0.125, 0.875, 0.2235], ["Si", 0.375, 0.625, 0.2235], ["Si", 0.625, 0.375, 0.2235], ["Si", 0.875, 0.125, 0.2235], ["Si", 0.625, 0.875, 0.2235], ["Si", 0.875, 0.625, 0.2235], ["Si", 0.0, 0.25, 0.1788], ["Si", 0.25, 0.0, 0.1788], ["Si", 0.0, 0.75, 0.1788], ["Si", 0.25, 0.5, 0.1788], ["Si", 0.5, 0.25, 0.1788], ["Si", 0.75, 0.0, 0.1788], ["Si", 0.5, 0.75, 0.1788], ["Si", 0.75, 0.5, 0.1788], ["Si", 0.125, 0.125, 0.1341], ["Si", 0.375, 0.375, 0.1341], ["Si", 0.125, 0.625, 0.1341], ["Si", 0.375, 0.875, 0.1341], ["Si", 0.625, 0.125, 0.1341], ["Si", 0.875, 0.375, 0.1341], ["Si", 0.625, 0.625, 0.1341], ["Si", 0.875, 0.875, 0.1341], ["Si", 0.9997, 0.9987, 0.0904], ["Si", 0.2545, 0.2472, 0.0873], ["Si", 0.0045, 0.4977, 0.0898], ["Si", 0.2467, 0.754, 0.0937], ["Si", 0.4997, 0.0009, 0.0866], ["Si", 0.7414, 0.259, 0.0896], ["Si", 0.5023, 0.4988, 0.0875], ["Si", 0.75, 0.7503, 0.0879], ["Si", 0.127, 0.3704, 0.0434], ["Si", 0.3719, 0.1225, 0.0379], ["Si", 0.1307, 0.8757, 0.0476], ["Si", 0.3679, 0.6313, 0.0506], ["Si", 0.6272, 0.3834, 0.0362], ["Si", 0.8665, 0.1252, 0.0515], ["Si", 0.63, 0.8772, 0.0408], ["Si", 0.8872, 0.6305, 0.0458], ["Si", 0.9804, 0.2485, 0.0058], ["Si", 0.2612, 0.9683, 0.9959], ["Si", 0.0304, 0.7389, 0.0011], ["Si", 0.2272, 0.5298, 0.0053], ["Si", 0.5231, 0.2259, 0.9945], ["Si", 0.7393, 0.0304, 0.9995], ["Si", 0.47, 0.7711, 0.0056], ["Si", 0.8063, 0.4794, 0.0], ["O", 0.3169, 0.4893, 0.9627], ["Ta", 0.9045, 0.0371, 0.8319], ["O", 0.9717, 0.5823, 0.7106], ["O", 0.0592, 0.176, 0.5903], ["O", 0.3649, 0.3641, 0.4626], ["O", 0.2022, 0.6868, 0.7412], ["O", 0.0645, 0.9219, 0.58], ["O", 0.8227, 0.002, 0.9574], ["O", 0.3198, 0.3086, 0.7877], ["O", 0.5888, 0.1611, 0.7617], ["O", 0.4776, 0.0071, 0.5017], ["O", 0.1815, 0.9875, 0.952], ["Ta", 0.6465, 0.1726, 0.8163], ["Ta", 0.6349, 0.6837, 0.7828], ["O", 0.2804, 0.2319, 0.8775], ["O", 0.9926, 0.6571, 0.7931], ["O", 0.5099, 0.1356, 0.8552], ["O", 0.839, 0.5496, 0.952], ["Hf", 0.9976, 0.9987, 0.9355], ["Ta", 0.2371, 0.1724, 0.7592], ["O", 0.7144, 0.804, 0.651], ["Ta", 0.9805, 0.953, 0.726], ["O", 0.7754, 0.2714, 0.4968], ["O", 0.5063, 0.7732, 0.5487], ["O", 0.3096, 0.0158, 0.7648], ["O", 0.371, 0.4441, 0.8686], ["Ta", 0.9176, 0.7528, 0.8377], ["Ta", 0.7087, 0.2929, 0.5549], ["Hf", 0.1427, 0.0781, 0.5421], ["O", 0.5039, 0.7415, 0.6327], ["O", 0.9469, 0.0332, 0.6711], ["O", 0.4607, 0.5535, 0.4959], ["Ta", 0.6771, 0.4926, 0.8541], ["O", 0.0891, 0.1964, 0.726], ["O", 0.5493, 0.6367, 0.8379], ["O", 0.7571, 0.7795, 0.8049], ["O", 0.6701, 0.3488, 0.615], ["O", 0.8843, 0.355, 0.9884], ["O", 0.3876, 0.5166, 0.6775], ["Ta", 0.5327, 0.1562, 0.6876], ["O", 0.8306, 0.2271, 0.8124], ["O", 0.4369, 0.5277, 0.7699], ["O", 0.3688, 0.7853, 0.6926], ["O", 0.8736, 0.8658, 0.4602], ["Hf", 0.4747, 0.0772, 0.5626], ["O", 0.2127, 0.4422, 0.7269], ["O", 0.5612, 0.3541, 0.7012], ["O", 0.3017, 0.0372, 0.5677], ["O", 0.1206, 0.1948, 0.8076], ["O", 0.6164, 0.9715, 0.5841], ["Ta", 0.2994, 0.8362, 0.7505], ["Ta", 0.3798, 0.6777, 0.5293], ["O", 0.7046, 0.5237, 0.792], ["Ta", 0.8497, 0.6773, 0.6799], ["O", 0.9828, 0.8982, 0.799], ["O", 0.8376, 0.3348, 0.7271], ["Ta", 0.3828, 0.4113, 0.7295], ["Ta", 0.4295, 0.5689, 0.9258], ["O", 0.2015, 0.5291, 0.8131], ["O", 0.1228, 0.6237, 0.9846], ["O", 0.3007, 0.7833, 0.8081], ["O", 0.9472, 0.722, 0.6338], ["Ta", 0.9295, 0.5242, 0.9001], ["O", 0.8024, 0.627, 0.8656], ["Ta", 0.7247, 0.3603, 0.6727], ["Ta", 0.0936, 0.5603, 0.7556], ["O", 0.0209, 0.1612, 0.9662], ["Ta", 0.9472, 0.2639, 0.7638], ["Hf", 0.5591, 0.8106, 0.6943], ["O", 0.9886, 0.1067, 0.8771], ["Ta", 0.3487, 0.6496, 0.6424], ["O", 0.982, 0.6606, 0.5497], ["O", 0.5799, 0.4906, 0.9077], ["O", 0.7516, 0.4669, 0.5487], ["O", 0.4978, 0.7907, 0.7604], ["O", 0.816, 0.4062, 0.8753], ["O", 0.9894, 0.8201, 0.9599], ["O", 0.3733, 0.5846, 0.5865], ["O", 0.3742, 0.871, 0.9849], ["O", 0.7584, 0.7292, 0.5633], ["O", 0.5527, 0.2385, 0.5443], ["Ta", 0.6358, 0.8066, 0.5928], ["O", 0.9341, 0.5054, 0.4849], ["O", 0.5925, 0.3379, 0.8398], ["O", 0.4748, 0.266, 0.9433], ["O", 0.0404, 0.0109, 0.4939], ["O", 0.4781, 0.1451, 0.6312], ["O", 0.6295, 0.125, 0.9834], ["O", 0.0161, 0.6678, 0.8805], ["O", 0.5424, 0.9866, 0.6992], ["O", 0.8013, 0.1594, 0.5807], ["O", 0.2206, 0.7321, 0.5524], ["Ta", 0.4404, 0.2763, 0.883], ["O", 0.8984, 0.3064, 0.6472], ["O", 0.8821, 0.819, 0.7193], ["O", 0.2119, 0.2009, 0.4982], ["O", 0.3246, 0.765, 0.4785], ["O", 0.3645, 0.2264, 0.7131], ["O", 0.0273, 0.4031, 0.7874], ["O", 0.7297, 0.0265, 0.8343], ["O", 0.906, 0.8959, 0.8748], ["O", 0.7022, 0.1765, 0.6756], ["O", 0.7396, 0.6727, 0.4799], ["Hf", 0.3568, 0.6161, 0.8275], ["O", 0.1304, 0.6255, 0.4584], ["O", 0.7638, 0.5307, 0.6646], ["Ta", 0.0799, 0.7568, 0.5877], ["Ta", 0.8343, 0.5987, 0.5244], ["O", 0.1855, 0.6957, 0.6367], ["O", 0.3453, 0.6742, 0.8904], ["O", 0.5071, 0.6796, 0.9635], ["O", 0.0638, 0.4181, 0.888], ["Hf", 0.1781, 0.3564, 0.8414], ["O", 0.1429, 0.9089, 0.7243], ["Ta", 0.9231, 0.1553, 0.625], ["O", 0.6318, 0.1237, 0.4554], ["O", 0.9125, 0.0795, 0.7634], ["O", 0.6808, 0.6852, 0.7213]]}, "definitions": "The barrier for holes is the channel's valence edge less the insulator's, and that for electrons is the insulator's conduction edge less the channel's. By our own rule, the glass's valence edge passes over one filled level for every 20 anions, which in oxides usually puts it 0.2 to 0.7 eV under the highest, and with nitrogen can put it further. Its conduction edge passes over up to as many empty levels that are spread over fewer than ten atoms.", "run_times": ["r²SCAN and HSE06 on the channel's crystal in our DFT code (8 atoms): 26 s on 16 vCPUs (Intel Xeon).", "melt, quench and vibrations of the glass with PET-MAD, 6 runs (102 atoms): 1,448 to 2,273 s each on 4 vCPUs (AMD EPYC).", "r²SCAN relaxation of the glass in our DFT code, 6 runs (102 atoms): 154 to 651 s each on 16 vCPUs (AMD EPYC, Intel Xeon).", "levels of the glass in our DFT code, once with HSE06 and twice with dielectric-dependent PBE0, 6 runs (102 atoms): 283 to 591 s each on 16 vCPUs (AMD EPYC, Intel Xeon).", "melt and quench of the insulator on the channel with PET-MAD, 10 runs (206 atoms): 830 to 1,668 s each on 16 vCPUs (AMD EPYC, Intel Xeon).", "r²SCAN relaxation of the stack in our DFT code, 10 runs (206 atoms): 99 to 617 s each on 16 vCPUs (AMD EPYC, Intel Xeon)."]}